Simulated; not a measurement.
{"formula": "MnSb4SeS6", "space_group": "C2/m", "property": "Bader charges", "method": {"name": "r²SCAN+rVV10, with Bader's analysis of the density", "program": "our DFT code", "known_error": "In our tests on over 100 crystals, our DFT code's and VASP's mean charges of an element differed by 0.01 e in the median, and by about 0.3 e at most, in perchlorates, where our DFT code's match a calculation with all the electrons."}, "notes": ["Sites are numbered by element in the order of the structure's list, and are given only where an element's atoms differ by 0.05 e or more.", "A Bader charge is not an oxidation state: in a salt it's usually smaller, and in an alloy it also counts how the atoms share the space.", "Our own script averages the atoms' charges, and gives any maximum of the density on a bond between two like atoms of a non-metal or metalloid to those atoms.", "The values leave out spin–orbit coupling.", "The remaining notes are on the crystal's structure and ground state.", "A non-collinear magnetic order, of which none was calculated, may be lower.", "Without a U, the gap in r²SCAN+rVV10 of a compound with moments on an open d shell can be several times too narrow.", "With spin–orbit coupling a gap in r²SCAN+rVV10 is usually too narrow, so it needn't be nearer the real one than the gap without.", "r²SCAN+rVV10 can choose the wrong magnetic order, or give one to a crystal that really has none."], "values": {"mean_charges_e": {"Mn": 1.28, "Sb": 1.25, "Se": -0.78, "S": -0.92}, "charges_of_unlike_sites_e": {"Sb1": 1.22, "Sb2": 1.28, "S1": -0.92, "S2": -0.86, "S3": -0.98}, "mean_basin_volumes_Å3": {"Mn": 12.0, "Sb": 21.5, "Se": 30.0, "S": 27.0}}, "structure": {"cell": {"a": 12.874, "b": 3.909, "c": 11.935, "beta": 105.19}, "sites": [["Mn", "2a", 0, 0, 0], ["Sb", "4i", 0.1269, 0, 0.4301], ["Sb", "4i", 0.3271, 0, 0.1532], ["Se", "2d", 0, 0.5, 0.5], ["S", "4i", 0.0327, 0, 0.8068], ["S", "4i", 0.2529, 0, 0.6331], ["S", "4i", 0.3502, 0, 0.9528]], "relaxed_in": "r²SCAN+rVV10", "starting_structure": "a calculated one, made by putting other elements into a structure from the Materials Project or the Crystallography Open Database and relaxing it with the learned potential PET-OMat"}, "ground_state": {"method": "r²SCAN+rVV10", "program": "our DFT code", "energy_above_hull_meV_per_atom": 27, "magnetic_order": "antiferromagnetic"}, "run_times": {"this_property": ["Our DFT code, r²SCAN+rVV10 single point with Bader charges (24 atoms, 96 k-points, spin-polarised): 60 s on 16 vCPUs (AMD EPYC)."]}}